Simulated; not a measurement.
{"material": "amorphous SiO₂/largely crystalline HfO₂ with an oxide layer of 50% Dy and 50% Li", "family": "dipole layers between amorphous silica and largely crystalline hafnia", "design": {"dopant": "Li", "codopant": "Dy", "share": 50}, "added_cations_1e14_per_cm2": {"Dy": 3.63, "Li": 3.63}, "method": "Learned potentials made this structure. NEP89 quenched the two films, and PET-MAD relaxed them, and then, with every mass set to 25 u, melted the middle of the stack at 5000 K, held it at 3200 K for 4.5 ps, cooled it to 1400 K in 9 ps and then to 100 K, and relaxed it. r²SCAN in our DFT code at 500 eV (PAW, Γ point, dipole correction) then relaxed it for up to 12 steps, towards 0.12 eV/Å. Atoms tagged 0 stayed where the potentials put them, and those tagged 2 moved as one body. The undoped stacks' and crystalline oxides' values were calculated beforehand in our DFT code, with the same PAW files. A threshold shift is the vacuum step of a blank, which is the same stack with a layer of HfO₂, less this stack's. The learned potential is poor for open 4f shells, so it melted Y in place of Dy, and only the DFT relaxation tells the two apart. There Dy is trivalent, with its 4f electrons held in the core, so their levels are left out of the gap.", "check_against_measurements": "This method missed its check: for six elements, differences between mean shifts were 0.32 V off, where 0.25 was allowed and predicting no change gives 0.44. That supports a large change's direction, and not its size. The other quantities are unchecked. Measured with Dy alone, in other stacks: about −0.25 V from a 1 nm cap, of which an unknown share reached the interface (Van Elshocht et al., Journal of Vacuum Science and Technology B 27, 209, 2009). No measured shift was compared for Li.", "limits": "There is no silicon channel, gate metal or fixed charge, and the layer was put at the interface by hand. The potentials have no explicit long-range electrostatics. PET-MAD's energies favour large dipoles more than r²SCAN's do, so it probably exaggerates differences between layers. The slab's free faces can set its gap. The melt's height is fixed by an assumed volume for each oxide, which the added thickness mostly repeats.", "note": "This is one small glass. Its step scatters from glass to glass by 0.6 to 1.2 V, depending on the layer, so only the mean of many is a prediction. A state's shares are as our DFT code divides it among the atoms, and another division would give other shares.", "caution": "Some of these results are doubtful; see the notes after them.", "zero_of_the_shifts": "The blank only adds HfO₂ to HfO₂, which should shift nothing, yet its vacuum step lies 0.26 ± 0.05 V from that of the stack with no layer, for an unknown cause. So the zero of these shifts is unsure by about that much, and those from the blank were mostly more negative than the measured ones.", "threshold_shift_of_all_cells_V": {"mean": -0.614, "standard_error": 0.071, "cells": 128, "mean_from_the_stack_with_no_layer": -0.349}, "r2SCAN": {"vacuum_step_hafnia_less_silica_eV": -1.808, "slab_gap_eV": 3.619, "highest_filled_state_shares": {"Si": 0.04, "O": 0.94, "Hf": 0.0, "Li": 0.02, "Dy": 0.0}, "lowest_empty_state_shares": {"Si": 0.0, "O": 0.4, "Hf": 0.59, "Li": 0.0, "Dy": 0.0}, "threshold_shift_V": 0.024, "largest_force_left_eV_per_angstrom": 0.077, "dopants": {"Dy": {"effective_coordination_number": 5.64, "oxygen_bond_angstrom": 2.309, "share_of_its_oxygens_on_Si": 0.53, "share_of_its_oxygens_on_Hf": 0.53}, "Li": {"effective_coordination_number": 3.67, "oxygen_bond_angstrom": 1.985, "share_of_its_oxygens_on_Si": 1.0, "share_of_its_oxygens_on_Hf": 0.12}}, "Si_O_Si_bridges": 42, "oxygens_on_one_Si": 13, "O_O_bonds": 0}, "structure_from_the_learned_potentials": {"cell_angstrom": [10.5, 10.5, 28.0], "elements": "Si Si Si O O Si O Si O O O O O Si O Si O Si O O O Si O O Si O O O O O Si Si Si O Si Si O Si O O O O Si O Si O O O O O Si Si O O O Si Si O O O Si O O Si O O O O O O O O O O Hf O Hf Hf Hf O O Hf O O O O O O Hf Hf O Hf Hf O O Hf Hf O O Hf Hf Hf O O O Hf O Hf O Hf Hf O O O O O Hf O O Hf O O O O O O O O O O Hf O O O O O Hf O O Hf O O O Hf Li Li Dy Li O Dy Dy O O Dy O O O Li O O", "tags": "0111111110000101010111011111001000110011111001111100000000010000100101112111222211211221122121221212212121112212111211221111212112112221212222211111111111111111", "positions_angstrom": [[6.223, 4.49, 6.446], [6.365, 4.516, 9.48], [8.413, 2.546, 10.753], [4.528, 2.944, 12.035], [10.023, 7.417, 13.068], [1.396, 5.47, 10.678], [0.773, 5.104, 9.249], [10.314, 5.802, 13.366], [0.385, 5.316, 11.932], [4.187, 0.811, 5.795], [7.568, 8.087, 5.897], [6.368, 3.982, 7.973], [7.666, 4.291, 5.698], [5.196, 6.703, 12.455], [9.73, 7.758, 7.378], [4.31, 1.323, 11.936], [4.166, 2.169, 7.989], [5.546, 2.647, 15.617], [9.373, 4.705, 7.632], [8.512, 2.332, 12.353], [5.089, 8.085, 13.243], [1.475, 0.109, 12.342], [4.89, 8.663, 6.25], [1.089, 10.188, 13.923], [9.087, 8.206, 11.918], [7.116, 5.909, 9.589], [7.954, 7.322, 11.217], [6.61, 9.25, 10.335], [3.679, 10.112, 8.088], [10.27, 10.38, 7.105], [7.294, 10.336, 9.332], [9.988, 9.17, 8.119], [6.169, 7.696, 6.706], [6.127, 0.39, 8.27], [6.71, 7.512, 9.965], [3.989, 4.34, 11.369], [9.416, 6.224, 5.348], [9.2, 7.764, 5.843], [9.611, 3.194, 9.879], [2.462, 4.275, 10.907], [6.84, 6.317, 17.058], [10.171, 8.525, 10.779], [1.216, 8.516, 10.29], [8.571, 9.499, 8.796], [10.389, 3.931, 8.644], [5.365, 7.199, 10.895], [7.953, 1.084, 10.156], [7.133, 3.554, 10.563], [1.856, 7.02, 10.463], [8.563, 9.461, 12.762], [9.216, 4.729, 6.002], [3.746, 9.859, 6.468], [6.428, 7.874, 8.329], [5.076, 3.48, 5.84], [2.205, 9.547, 5.928], [0.645, 10.102, 5.772], [0.906, 2.618, 6.103], [0.977, 9.071, 8.739], [0.717, 1.18, 5.3], [4.856, 4.586, 10.037], [3.995, 2.358, 6.369], [5.842, 6.102, 6.407], [2.51, 2.918, 5.977], [4.596, 0.791, 8.751], [4.324, 0.877, 10.346], [0.59, 2.769, 7.723], [10.373, 3.712, 5.426], [2.078, 9.42, 11.335], [10.183, 8.895, 5.077], [6.35, 5.75, 13.122], [5.535, 0.546, 12.616], [3.984, 5.606, 12.392], [9.794, 4.777, 21.101], [10.01, 6.281, 17.189], [8.315, 10.172, 17.335], [6.492, 9.272, 17.158], [1.046, 0.642, 21.394], [6.294, 8.551, 22.491], [2.79, 3.304, 22.493], [6.294, 10.024, 21.102], [2.667, 6.067, 17.086], [8.473, 5.046, 17.739], [6.294, 2.052, 20.908], [1.052, 6.194, 19.341], [4.598, 3.33, 18.926], [4.542, 2.007, 22.866], [1.044, 2.012, 22.866], [8.022, 6.196, 19.318], [6.265, 2.2, 18.874], [9.794, 3.306, 22.493], [2.796, 10.027, 21.107], [10.087, 7.684, 18.683], [6.291, 3.303, 22.493], [0.321, 0.896, 11.674], [1.044, 7.26, 22.867], [9.797, 8.555, 22.495], [4.628, 10.164, 17.256], [2.794, 2.055, 20.908], [4.1, 2.437, 15.005], [4.544, 0.64, 21.393], [4.542, 5.889, 21.386], [7.348, 5.827, 14.868], [6.297, 7.301, 20.904], [5.84, 1.588, 16.938], [8.04, 2.008, 22.864], [9.694, 2.219, 18.786], [6.779, 2.482, 14.616], [2.85, 1.991, 18.746], [8.045, 7.258, 22.86], [1.043, 5.894, 21.39], [6.488, 7.601, 18.602], [1.04, 4.454, 22.92], [10.284, 3.916, 17.973], [2.523, 3.575, 17.493], [0.993, 1.342, 19.223], [4.543, 4.449, 22.914], [0.976, 4.701, 16.475], [0.744, 2.959, 15.391], [9.8, 2.057, 20.909], [2.795, 8.553, 22.493], [9.3, 1.474, 17.011], [2.847, 0.737, 17.205], [8.232, 0.004, 15.245], [7.835, 3.42, 18.78], [8.042, 4.45, 22.915], [8.218, 8.652, 18.868], [9.796, 10.027, 21.106], [7.967, 0.861, 19.172], [8.387, 4.324, 15.872], [6.293, 4.774, 21.101], [2.69, 7.333, 18.794], [1.306, 8.679, 18.666], [4.546, 7.256, 22.86], [2.793, 7.304, 20.906], [9.805, 7.306, 20.907], [0.712, 5.681, 14.683], [8.043, 5.889, 21.388], [9.838, 9.005, 16.936], [2.791, 4.777, 21.104], [8.044, 0.639, 21.393], [4.546, 9.697, 22.918], [8.043, 9.699, 22.919], [1.046, 9.703, 22.923], [4.189, 4.801, 17.614], [7.81, 5.413, 11.829], [5.049, 9.18, 11.47], [8.978, 2.377, 14.878], [9.113, 0.519, 11.933], [5.54, 4.179, 16.256], [9.741, 8.954, 14.742], [6.317, 9.587, 14.244], [4.59, 6.058, 19.147], [4.457, 10.059, 15.347], [2.369, 1.28, 15.103], [7.807, 7.684, 14.813], [2.878, 0.991, 12.668], [8.833, 5.177, 13.522], [6.588, 2.311, 12.786], [4.599, 0.787, 19.214], [4.408, 8.458, 18.333]]}, "structure_after_r2SCAN": {"cell_angstrom": [10.5, 10.5, 28.0], "elements": "Si Si Si O O Si O Si O O O O O Si O Si O Si O O O Si O O Si O O O O O Si Si Si O Si Si O Si O O O O Si O Si O O O O O Si Si O O O Si Si O O O Si O O Si O O O O O O O O O O Hf O Hf Hf Hf O O Hf O O O O O O Hf Hf O Hf Hf O O Hf Hf O O Hf Hf Hf O O O Hf O Hf O Hf Hf O O O O O Hf O O Hf O O O O O O O O O O Hf O O O O O Hf O O Hf O O O Hf Li Li Dy Li O Dy Dy O O Dy O O O Li O O", "tags": "0111111110000101010111011111001000110011111001111100000000010000100101112111222211211221122121221212212121112212111211221111212112112221212222211111111111111111", "positions_angstrom": [[6.223, 4.49, 6.446], [6.285, 4.527, 9.472], [8.383, 2.59, 10.692], [4.533, 3.019, 11.945], [9.83, 7.548, 13.029], [1.372, 5.536, 10.621], [0.83, 5.096, 9.182], [10.256, 5.978, 13.246], [0.252, 5.49, 11.786], [4.187, 0.811, 5.795], [7.568, 8.087, 5.897], [6.368, 3.982, 7.973], [7.666, 4.291, 5.698], [5.159, 6.804, 12.361], [9.73, 7.758, 7.378], [4.292, 1.41, 11.894], [4.166, 2.169, 7.989], [5.488, 3.174, 15.251], [9.373, 4.705, 7.632], [8.561, 2.435, 12.285], [5.058, 8.124, 13.254], [1.439, 0.238, 12.202], [4.89, 8.663, 6.25], [0.958, 10.448, 13.775], [9.022, 8.341, 11.813], [7.03, 5.912, 9.666], [7.934, 7.43, 11.096], [6.572, 9.315, 10.31], [3.679, 10.112, 8.088], [10.27, 10.38, 7.105], [7.303, 10.362, 9.318], [9.988, 9.17, 8.119], [6.169, 7.696, 6.706], [6.127, 0.39, 8.27], [6.657, 7.568, 9.942], [3.944, 4.416, 11.348], [9.416, 6.224, 5.348], [9.2, 7.764, 5.843], [9.574, 3.279, 9.872], [2.389, 4.337, 10.996], [6.44, 6.682, 17.0], [10.199, 8.542, 10.755], [1.241, 8.552, 10.279], [8.571, 9.499, 8.796], [10.389, 3.931, 8.644], [5.258, 7.339, 10.82], [7.967, 1.119, 10.12], [7.041, 3.52, 10.528], [1.898, 7.061, 10.417], [8.502, 9.615, 12.614], [9.216, 4.729, 6.002], [3.746, 9.859, 6.468], [6.428, 7.874, 8.329], [5.076, 3.48, 5.84], [2.205, 9.547, 5.928], [0.645, 10.102, 5.772], [0.906, 2.618, 6.103], [0.977, 9.071, 8.739], [0.717, 1.18, 5.3], [4.757, 4.645, 9.976], [3.995, 2.358, 6.369], [5.842, 6.102, 6.407], [2.51, 2.918, 5.977], [4.596, 0.791, 8.751], [4.32, 0.879, 10.338], [0.59, 2.769, 7.723], [10.373, 3.712, 5.426], [2.086, 9.463, 11.334], [10.183, 8.895, 5.077], [6.421, 5.885, 12.835], [5.504, 0.657, 12.613], [3.983, 5.674, 12.378], [9.822, 5.508, 20.812], [10.009, 6.928, 16.898], [8.259, 10.762, 17.031], [6.424, 9.802, 16.82], [1.073, 1.373, 21.105], [6.322, 9.282, 22.202], [2.818, 4.035, 22.204], [6.322, 10.755, 20.813], [2.816, 6.765, 16.83], [8.569, 5.658, 17.549], [6.322, 2.783, 20.619], [1.066, 6.861, 19.042], [4.779, 4.105, 18.535], [4.57, 2.738, 22.577], [1.072, 2.743, 22.577], [8.053, 6.89, 19.02], [6.34, 2.876, 18.579], [9.822, 4.037, 22.204], [2.823, 10.758, 20.818], [10.079, 8.351, 18.401], [6.319, 4.034, 22.204], [0.35, 0.971, 11.378], [1.072, 7.991, 22.578], [9.825, 9.286, 22.206], [4.612, 10.818, 17.047], [2.822, 2.786, 20.619], [4.067, 2.764, 14.701], [4.572, 1.372, 21.104], [4.57, 6.62, 21.098], [7.137, 6.006, 14.698], [6.325, 8.032, 20.615], [5.857, 2.221, 16.635], [8.068, 2.739, 22.575], [9.725, 2.796, 18.469], [6.766, 3.051, 14.3], [2.925, 2.742, 18.454], [8.073, 7.989, 22.571], [1.071, 6.625, 21.101], [6.406, 8.232, 18.386], [1.068, 5.186, 22.631], [10.341, 4.523, 17.714], [2.712, 4.273, 17.165], [1.057, 2.058, 18.934], [4.57, 5.18, 22.625], [1.114, 5.177, 16.246], [0.801, 3.416, 15.241], [9.828, 2.788, 20.621], [2.823, 9.284, 22.204], [9.236, 2.057, 16.696], [2.867, 1.408, 17.005], [8.143, 0.33, 14.982], [7.953, 4.056, 18.628], [8.07, 5.181, 22.627], [8.158, 9.294, 18.568], [9.824, 10.758, 20.817], [7.988, 1.497, 18.891], [8.23, 4.75, 15.838], [6.321, 5.505, 20.812], [2.697, 8.004, 18.508], [1.304, 9.346, 18.385], [4.573, 7.987, 22.571], [2.821, 8.035, 20.617], [9.832, 8.037, 20.618], [0.804, 6.032, 14.449], [8.071, 6.62, 21.1], [9.838, 9.646, 16.722], [2.819, 5.508, 20.816], [8.072, 1.37, 21.104], [4.574, 10.428, 22.629], [8.07, 10.43, 22.63], [1.074, 10.434, 22.634], [4.445, 5.633, 17.274], [7.843, 5.512, 11.602], [5.006, 9.288, 11.398], [8.957, 2.955, 14.568], [9.176, 0.65, 11.907], [5.428, 4.798, 15.634], [9.635, 9.216, 14.596], [6.195, 9.73, 14.267], [4.592, 6.803, 18.945], [4.262, 10.427, 15.21], [2.304, 1.64, 14.89], [7.666, 7.866, 14.77], [2.825, 1.138, 12.557], [8.862, 5.187, 13.5], [6.567, 2.444, 12.593], [4.646, 1.548, 18.95], [4.411, 9.206, 18.227]]}, "notes_on_the_results": {"known_limit": "Where our DFT code holds a lanthanide's 4f shell in the core, it uses pslibrary's PAW files with an added f projector. That projector was set by agreement with VASP, so a repeat in VASP isn't wholly independent. "}, "run_times": ["melt and quench of 2 cells with the learned potential PET-MAD, 64 runs (160 atoms): 2,082 to 7,195 s each on 4 vCPUs (AMD EPYC, Intel Xeon).", "r²SCAN relaxation in our DFT code, 128 runs (160 atoms): 103 to 866 s each on 16 vCPUs (AMD EPYC, Intel Xeon).", "HSE06 single point in our DFT code, 4 runs (160 atoms): 633 to 886 s each on 16 vCPUs (AMD EPYC, Intel Xeon)."]}